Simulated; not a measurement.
{"formula": "Ca3Ti2O7", "space_group": "Cmc2_1", "property": "surface energy and band edges", "of": {"face": "(1 0 0)", "termination": "O, with Ca at 0.20 Å beneath it as cut"}, "method": {"name": "r²SCAN on a slab, with HSE06 for the band edges that are marked so", "program": "dft", "known_error": "In our tests on ten faces, ionisation energies were on average 0.4 eV off in HSE06 and 0.8 in r²SCAN, and up to 1.1 and 1.7 too low (MgO), and seven faces' affinities 0.3 and 0.4 eV off on average, and up to 0.9 and 1.2; the surface energy is untested."}, "notes": ["The cut breaks 13.6 Ca–O (2.28 Å) bonds per nm², for the two new faces together.", "The slab is bare and stoichiometric. A learned potential (PET-OMat) chose its cut and starting positions, from which r²SCAN relaxed it, with its middle held. A reconstruction may have been missed.", "The remaining notes are on the crystal's structure and ground state.", "The gap in r²SCAN is typically 20 to 30% too narrow, by our tests."], "structure": {"cell": {"a": 19.387, "b": 5.406, "c": 5.451}, "sites": [["Ca", "4a", 0, 0.2463, 0], ["Ca", "8b", 0.1876, 0.2415, 0.076], ["Ti", "8b", 0.0996, 0.2499, 0.5438], ["O", "4a", 0, 0.3214, 0.5517], ["O", "8b", 0.0843, 0.0388, 0.2446], ["O", "8b", 0.1121, 0.4601, 0.8241], ["O", "8b", 0.1976, 0.1862, 0.5164]], "relaxed_in": "r²SCAN", "starting_structure": "a calculated one from the Materials Project", "slab": {"atoms": 72, "thickness_A": 29.1, "surface_cell": {"a": 5.41, "b": 5.45, "gamma": 90.0}}}, "values": {"surface_energy_J_per_m2": 0.92, "ionisation_energy_eV": 4.62, "electron_affinity_eV": 1.72, "ionisation_energy_hse06_eV": 5.31, "electron_affinity_hse06_eV": 1.25, "gap_at_face_eV": 2.9, "tensile_surface_stress_averaged_over_directions_N_per_m": 0.8, "outer_atoms_move_out_from_slab_middle_A": {"O": -0.02}}, "ground_state": {"method": "r²SCAN", "program": "dft", "energy_above_hull_meV_per_atom": 11, "magnetic_order": "none"}, "run_times": {"this_property": ["The learned potential PET-OMat, first guess at the structure, which DFT may not use (24 atoms): 7 s on 4 vCPUs (AMD EPYC).", "The learned potential PET-OMat, screening and relaxations of candidate slabs, 5 runs: from 78 s (at most 128 atoms, 1 face) to 7.8 min (at most 128 atoms, 12 faces) on 16 vCPUs, summing to 18 min.", "r²SCAN relaxation in a fixed cell, 5 runs (cell with vacuum): from 40 s (48 atoms, 9 k-points, 4 steps) to 8.4 min (96 atoms, 3 k-points, 15 steps) on 16 vCPUs, summing to 18 min.", "r²SCAN single point, 9 runs: from 17 s (24 atoms, 72 k-points) to 17 min (72 atoms, 60 k-points, cell with vacuum) on 16 vCPUs, summing to 29 min.", "r²SCAN single point, 5 runs: from 18 s (24 atoms, 40 k-points) to 59 s (48 atoms, 6 k-points, cell with vacuum) on 4 vCPUs (AMD EPYC), summing to 2.5 min.", "r²SCAN single point with band energies, 2 runs (72 atoms, cell with vacuum): 3.0 min (8 k-points, bands at 18 k-points) and 7.3 min (16 k-points, bands at 28 k-points) on 16 vCPUs.", "r²SCAN single point with band energies (24 atoms, 36 k-points, bands at 1 k-point): 16 s on 4 vCPUs (AMD EPYC).", "HSE06 single point with band energies (24 atoms, 36 k-points, bands at 3 k-points): 2.0 min on 16 vCPUs (Intel Xeon).", "HSE06 single point, 2 runs (48 atoms, cell with vacuum): 4.3 min (9 k-points) and 22 min (6 k-points) on 16 vCPUs.", "Together these used 28 vCPU-hours.", "These runs were for 4 cuts of its faces together."]}}